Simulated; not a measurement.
{"property": "core-level binding energies and their shifts (XPS)", "surface": "Si(100)-(2×1), with one H on each dimer atom", "species": "OH (hydroxyl radical), adsorbed whole. Its O is bonded to 1 Si of the surface. Within the slab 1 Si–Si bond opened.", "structure_from": "r²SCAN+rVV10 in our DFT code relaxed it, after a search with a learned potential. It's the lowest structure found in which the adsorbate stays whole, and its reactions, which may lead lower, weren't searched for. In that functional it lies at -2.57 eV from the clean slab and the free adsorbate.", "series": ["Core levels after adsorption of the radicals CH3, NH2, OH and F on Si(100)-(2×1), with one H on each dimer atom, changing the element", "Core levels after adsorption of OH on H-ended (100) faces, changing the semiconductor", "Core levels after adsorption of OH on H-ended Si, changing the face", "Core levels after adsorption of OH on the metals, nitrides and oxides that meet in selective deposition, changing the surface", "Core levels after adsorption of OH on Si(100), changing how the surface is ended"], "slab": "The slab was cut from the bulk crystal, with 7 atomic layers and an H-capped back. The lowest 2 layers and their H are held. Here its cell has 56 Si, 25 H and O in all, on 1.18 nm², which makes 0.85 of the added species per nm². This is the flat monohydride, whereas a wafer that was last cleaned in HF is rougher and richer in H.", "definition": "A binding energy is the energy that takes one electron out of that atom's core shell, with the other electrons relaxed and the nuclei held, as in the main line of an X-ray photoelectron spectrum (XPS). It counts from the clean face's vacuum level, with the substrate's own lines held where they are on the clean face, as spectra are aligned in practice. A measured spectrum counts from the sample's Fermi level, and so lies several eV lower, so it's the distances between the lines here, the substrate's included, that compare with one. A shift is this line less the other, so that a positive one is a higher binding energy. Its initial-state part is the change in the depth of the shell's Kohn–Sham level without a hole, and its final-state part is the rest, which is negative where the hole is better screened. Satellites, multiplets and vibrations are left out.", "method": "Plane-wave PAW DFT in VASP 6.6.1, in r²SCAN, HSE06 and PBEsol, all on that one structure, with a cutoff of 450 eV, real-space projectors, Gaussian smearing of 0.05 eV, a shifted 2×2 mesh, and the Coulomb kernel cut off across the vacuum. The PAW files are Si_GW, H and O. Each energy is the difference of two self-consistent total energies, with and without the hole (ΔSCF). The hole is spherical and has no spin, and the rest of the core is frozen. The runs are spin-polarised, with the total moment held at 1 μB. The electron leaves the slab. Our own classical correction turns the thin slab, with a hole in every cell, into a thick solid with one hole. It treats the hole as a charge in a layered dielectric (after Komsa and Pasquarello, Phys. Rev. Lett. 110, 095505, 2013), whose permittivity is the slab's own answer to a field in r²SCAN. With a hole the bands' fillings are held, with few or no empty bands, so VASP's warnings of too few bands and of their order are expected. The energy is minimised until a step gains under 3 meV, or for at most 21 steps (twice, if those still gain over 30), in PBEsol from the ground state's orbitals, and then in each other functional from the last one's. That aims at the state which grows out of the ground state, though where the hole pulls an empty level down, electrons can drift into it. HSE06 took one point of that mesh, plus r²SCAN's change from there to the whole mesh. Charges are Bader's, from critic2, and count the hole's own. They're only a rough guide to a shift, since a hole makes its atom's basin swell, and the border between two atoms of one element moves easily. So a species' gain of Bader electrons overstates what the hole draws from the slab, most of all where its atom is bonded to the surface. A bond here is a distance within about 0.4 Å of the sum of two covalent radii.", "scale": "The calculation gives only differences, so each functional is made to match one measured line of each element, which no shift depends on: O 1s at 539.9 eV in H2O gas (as given by Ozaki et al., 2016); Si 2p3/2 at 107.1 eV in SiH4 gas (our estimate from the 107.3 eV that Ozaki et al., 2016 give for Si 2p, which we take for the doublet's centre).", "known_errors": "Our lab check was on bare and ended faces of Si, Ge, diamond and SiC, small organic molecules on Si and Ge, and bare III–V faces. r²SCAN missed 31 measured shifts between two lines of one element in one sample by 0.12 eV on average, or 25% of their mean size (HSE06 by 0.12 eV and PBEsol by 0.14 eV), and by 0.6 at most, and had the right sign in 24 of the 25 of 0.2 eV or more. It missed 6 distances between lines of unlike elements by 0.17 eV on average, or 0.06% (HSE06 by 0.16 eV and PBEsol by 0.24 eV), and by 0.3 at most. In a change of those from one species or surface to another it missed by 0.23 eV, or 25% of the changes' mean size. That met our own marks. It had no case like this one, with such a species on this sort of substrate, so these values' errors may be larger. On the molecules by which we chose the PAW files, r²SCAN's shifts differed on average from those of all-electron PySCF, whose whole core relaxes, by 0.03 eV for O (2%; 8 molecules; 0.05 eV in the final-state part alone) and 0.18 eV for Si (7%; 6 molecules; 0.11 eV in the final-state part alone). In tests on a few insulators and semiconductors, a line moved by 0.03 eV on average and 0.16 at most with the holes twice as far apart, at the same coverage (21 holes, in PBEsol); by 0.03 eV on average and 0.10 at most with a thicker slab (9 holes, in PBEsol); by 0.01 eV on average and 0.08 at most with a finer k-mesh (15 holes, in PBEsol); by 0.03 eV on average and 0.13 at most with a cutoff of 600 eV and exact projectors (9 holes, in r²SCAN). No shift of a surface species from a free molecule was checked against measurements, and such a one also has the error of the face's vacuum level. The lines are for this coverage, and include the field of the species in the other cells. In three PBEsol tests outside metals, a quarter of the coverage moved a line by 0.14 to 0.37 eV, or 14 to 27% of the species' change to the vacuum level. A line also depends on its structure: bonds 0.02 Å shorter moved one molecule's Hf 4f by 0.22 eV.", "substrate": {"about": "Its own lines are of a hole on one atom near the clean slab's middle, which is only 4 Å under its outermost atoms, moved by their initial-state shifts to the mean of that element's atoms there.", "binding_energy_eV": {"Si 2p3/2": {"r²SCAN": 103.85, "HSE06": 103.91, "PBEsol": 103.99}}, "standard_deviation_of_those_atoms'_levels_in_r²SCAN_eV": {"Si": 0.17}, "electronic_permittivity_in_the_slab's_middle_in_r²SCAN": 11.4, "change_of_the_vacuum_level_from_the_clean_face's_in_r²SCAN_eV": -0.18}, "lines": [{"line": "O 1s", "atom": "O1", "which_is": "O in OH, bonded to H, and to Si of the surface", "atoms_like_it_with_itself": 1, "bond_lengths_ang": {"H": [0.96], "surface Si": [1.66]}, "height_over_the_clean_face's_outermost_heavy_atom_ang": 0.8, "binding_energy_eV": {"r²SCAN": 536.84, "HSE06": 536.77, "PBEsol": 536.78}, "shifts": [{"from": "free H2O's O bonded to 2 H", "eV": {"r²SCAN": -3.06, "HSE06": -3.13, "PBEsol": -3.12}, "initial-state_part_in_r²SCAN_eV": 0.43, "final-state_part_in_r²SCAN_eV": -3.49}], "in_r²SCAN": {"bader_charge_without_and_with_the_hole_e": [-1.46, -0.88], "species'_gain_of_bader_electrons_with_the_hole": 0.23, "correction_for_the_hole's_images_already_included_eV": 2.45}}, {"line": "Si 2p3/2", "atom": "Si2", "which_is": "surface Si bonded to H and 2 Si, and to O of the species", "atoms_like_it_with_itself": 1, "bond_lengths_ang": {"H": [1.5], "Si": [2.35, 2.36], "species O": [1.66]}, "height_over_the_clean_face's_outermost_heavy_atom_ang": 0.1, "binding_energy_eV": {"r²SCAN": 104.94, "HSE06": 104.98, "PBEsol": 104.92}, "shifts": [{"from": "the substrate's own line", "eV": {"r²SCAN": 1.1, "HSE06": 1.07, "PBEsol": 0.93}, "initial-state_part_in_r²SCAN_eV": 0.46, "final-state_part_in_r²SCAN_eV": 0.64}], "in_r²SCAN": {"bader_charge_without_and_with_the_hole_e": [1.43, 0.45], "correction_for_the_hole's_images_already_included_eV": 2.32}}, {"line": "Si 2p3/2", "atom": "Si3", "which_is": "surface Si bonded to H and 2 Si", "atoms_like_it_with_itself": 1, "bond_lengths_ang": {"H": [1.49], "Si": [2.32, 2.32]}, "height_over_the_clean_face's_outermost_heavy_atom_ang": 0.0, "binding_energy_eV": {"r²SCAN": 104.06, "HSE06": null, "PBEsol": 104.03}, "why_null": {"HSE06": "Its electrons didn't reach self-consistency."}, "shifts": [{"from": "the substrate's own line", "eV": {"r²SCAN": 0.21, "PBEsol": 0.04}, "initial-state_part_in_r²SCAN_eV": 0.08, "final-state_part_in_r²SCAN_eV": 0.13}], "in_r²SCAN": {"bader_charge_without_and_with_the_hole_e": [0.56, -0.53], "moment_without_and_with_the_hole_muB": [0.26, 0.16], "correction_for_the_hole's_images_already_included_eV": 2.21}}], "agreement_of_the_functionals": {"shifts_whose_sign_they_agree_on": 2, "shifts_whose_sign_they_disagree_on": 0, "other_shifts_within_0.1_eV_of_zero_in_one_or_more": 1, "their_mean_span": "0.14 eV, or 9% of the shifts' mean size"}, "clean_face's_top_atoms'_binding_energies_in_r²SCAN_eV": ["Si bonded to H and 3 Si, 0.0 Å deep: 104.12", "Si bonded to 4 Si, 1.2 Å deep: 103.87"], "structure": {"about": "In Å, with z along the outward normal. The atoms with lines are numbered, and the rest of the species and the slab's nearest atoms follow.", "cell_ang": [[10.872, 0.0, 0.0], [0.0, 10.872, 0.0], [0.0, 0.0, 21.0]], "atoms": ["O1 0.00 0.00 0.00", "Si2 0.98 -1.14 -0.71", "Si3 3.64 -3.82 -0.81", "H -0.60 -0.29 0.69", "H 4.27 -4.45 0.39", "H 1.70 -1.91 0.36", "Si 2.29 -5.23 -2.06", "Si 5.05 -2.47 -2.06", "Si 2.42 0.13 -2.05", "Si -0.31 -2.59 -2.05", "H -1.95 1.75 0.59", "Si -2.25 2.07 -0.84"]}, "run_times": ["the ground state of a slab in VASP, in PBEsol and then r²SCAN, with its answer to a field (82 atoms): 726 s on 16 vCPUs (Intel Xeon).", "the ground state of a slab in VASP, in PBEsol and then r²SCAN and then HSE06 (82 atoms): 751 s on 16 vCPUs (AMD EPYC).", "a core hole of a slab in VASP, in PBEsol and then r²SCAN, 3 runs (82 atoms): 379 to 478 s each on 16 vCPUs (AMD EPYC, Intel Xeon).", "a core hole of a slab in VASP, in PBEsol and then r²SCAN and then HSE06, 3 runs (82 atoms): 545 to 587 s each on 16 vCPUs (AMD EPYC, Intel Xeon)."]}